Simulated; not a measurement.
{"formula": "K2VBr4Cl2", "space_group": "C2/m", "property": "altermagnetism and spin splitting", "method": {"name": "r²SCAN+U+rVV10 (U = 1 eV on V)", "program": "dft", "known_error": "Its classing of a given order agreed with a second analysis for all 137 antiferromagnets in our tests, so it is as sure as the calculated order and structure."}, "notes": ["These values belong to the calculated collinear order, which may well not be the real one, and another order would have others.", "In the calculated order, spins are opposed in half of the V–V pairs at 6.93 Å and in half at 6.97 Å. The real crystal's pattern can be another.", "The remaining notes are on the crystal's structure and ground state.", "In our tests on five chlorides and bromides, the gap in r²SCAN with a U was up to 1.5 eV too narrow.", "r²SCAN+U+rVV10 can choose the wrong magnetic order, or give one to a crystal that really has none.", "A U can give moments to a compound with one d electron that really has none, as it does the metal SrVO₃, and VO₂, whose ions really pair."], "caution": "The crystal's structure or ground state is in some doubt; see the notes after the results.", "structure": {"cell": {"a": 11.828, "b": 7.376, "c": 7.457, "beta": 129.54}, "sites": [["K", "4i", 0.249, 0, 0.7729], ["V", "2a", 0, 0, 0], ["Br", "8j", 0.0245, 0.2405, 0.2621], ["Cl", "4i", 0.2448, 0, 0.2089]], "relaxed_in": "r²SCAN+U+rVV10 (U = 1 eV on V)", "starting_structure": "a calculated one, made by putting other elements into a structure from the Materials Project or the Crystallography Open Database and relaxing it with the learned potential PET-OMat"}, "values": {"is_altermagnet": false, "largest_spin_moment_within_a_sphere_μB": 0.98}, "ground_state": {"method": "r²SCAN+U+rVV10", "program": "dft", "energy_above_hull_meV_per_atom": 7, "magnetic_order": "antiferromagnetic", "kind_of_order_is_decided_in_this_method": false}, "notes_on_the_results": {"notes": ["It isn't an altermagnet, since a translation takes one spin's atoms to the other's, which makes the two spins' bands the same at every k-point. None of the orders that were searched is one.", "The remaining notes are on the crystal's structure and ground state.", "The magnetic order is undecided, since the lowest states are too close to rank with confidence."]}}